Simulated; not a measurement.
{"formula": "Rh2AuAl8", "space_group": "C2/m", "property": "optical response and colour of a metal", "method": {"name": "r²SCAN", "program": "dft", "known_error": "In our tests on 21 metals, its reflectance near 633 nm missed the measured one by 4 percentage points in the median, but by 19 to 28 in copper, TiN and AuAl₂, and in an earlier test by 38 in VN."}, "notes": ["The spectrum is that of independent particles, without local fields or spin–orbit coupling. The free electrons' damping isn't calculated, but taken as 0.1 eV. The transitions between bands are smeared by 0.1 eV, and their lifetimes, which would smooth peaks and dips, are left out.", "A reflectance is a flat surface's at normal incidence, and the colour is that of its mirror reflection in daylight. They and ε are means over polarisations. The film is free-standing and has that mean ε, and the sunlight is AM1.5G. The sphere is far smaller than the wavelength, and a value for a range is a mean over photon energy. The dip is the lowest clear local minimum from 390 to 750 nm, and its place is only rough.", "The lowest plasmon is taken as the first energy at which ε₁ rises through zero with an ε₂ under 2, or under 5 if that zero is sharp. The strongest peak of energy loss can lie far higher. Over 8 eV ε₁ often grazes zero, so the plasmon can be many eV wide, and another zero could have counted. Its energy hasn't been tested against measurement."], "structure": {"cell": {"a": 6.984, "b": 13.739, "c": 4.759, "beta": 132.23}, "sites": [["Rh", "4g", 0, 0.3391, 0], ["Au", "2a", 0, 0, 0], ["Al", "4h", 0, 0.1065, 0.5], ["Al", "4i", 0.4458, 0, 0.6984], ["Al", "8j", 0.2443, 0.3182, 0.7494]], "relaxed_in": "r²SCAN", "starting_structure": "a calculated one from the Alexandria database"}, "values": {"unscreened_plasma_energy_of_free_electrons_eV": 4.24, "least_unscreened_plasma_energy_over_polarisations_eV": 3.25, "polarisation_of_plasmon_and_onset": "in the direction in which the crystal conducts best", "lowest_plasmon_eV": 18.19, "interband_onset_eV": null, "reflectance_percent": {"450 nm": 55, "550 nm": 53, "633 nm": 52, "650 nm": 52}, "permittivity_at_633_nm": {"ε1": 4.7, "ε2": 22}, "dip_in_reflectance": {"wavelength_nm": 610, "reflectance_percent": 52}, "interband_ε2": {"0.5 eV": 61, "0.75 eV": 44, "1 eV": 33, "1.25 eV": 30, "1.5 eV": 24, "2 eV": 22, "3 eV": 22, "5 eV": 9.4}, "colour_CIELAB": {"L*": 78, "a*": 0, "b*": -2, "C*": 2}, "sunlight_absorbed_by_an_opaque_piece_percent": 42, "daylight_through_a_10_nm_film_percent": 19, "width_of_hyperbolic_range_eV": 0.0, "absorption_of_a_small_sphere_in_water_um2_per_um3": {"400 to 700 nm": 11, "700 to 1350 nm": 5.1}, "mean_interband_ε2_from_800_to_2500_nm": 37}, "ground_state": {"method": "r²SCAN", "program": "dft", "energy_above_hull_meV_per_atom": 112, "magnetic_order": "none"}, "notes_on_the_results": {"notes": ["The free electrons' plasma energy is 4.24 eV (5.0 along b, 4.3 along c and 3.2 perpendicular to the bc plane). The plasmon is given for light polarised in the direction in which the crystal conducts best. That polarisation's ε₁ first rises through zero at 1.59 eV, but with an ε₂ of 21 that is too damped to count as a plasmon. The lowest zero that is sharp, or has little loss, is the plasmon at 18.19 eV.", "For light polarised in the direction in which the crystal conducts best, the ε₂ of the transitions between bands is already over 1 at 0.3 eV, the lowest energy that is looked at, so no onset is given. A clear window, in which it stays under 1 just above the plasmon, is looked for only where the plasmon lies under 5 eV.", "At 633 nm, depending on the polarisation, the reflectance runs from 48 to 56%, a contrast of 8 points.", "The absorption of a small sphere of it in water has no strong, clear peak between 0.5 and 5 eV, but rises to 56 μm² per μm³ by 5 eV. The sphere's plasmon needs ε₁ near −3.5 and a small ε₂.", "From 0.42 eV to 1.58 eV, ε₁ is negative for one polarisation and positive for another, and that is the widest of several such stretches. But to count as hyperbolic it has to be larger in size than ε₂ in both, and no such range is 0.05 eV wide. Within that stretch it comes nearest at 0.76 eV, where ε is −35 + 46i along b and 17 + 44i nearly perpendicular to the bc plane."]}, "run_times": {"this_property": ["r²SCAN single point with independent-particle optics (11 atoms, 360 k-points, 180-point k-mesh for the optics, 102 bands, k·p interpolation between the k-points): 29 s on 16 vCPUs (AMD EPYC)."]}}